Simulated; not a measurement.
{"formula": "Sr3CoNb2O9", "space_group": "C2/m", "property": "surface energy and band edges", "of": {"face": "(3 1 1)", "termination": "O (out of NbO2), with half a plane of SrO at 0.45 Å, NbO (out of NbO2) at 0.93 Å and SrO at 1.31 Å beneath it as cut"}, "method": {"name": "r²SCAN+U (U = 2.3 eV on Co) on a slab", "program": "dft"}, "notes": ["The cut isn't flat, but goes round some atoms.", "The cut breaks 27.1 Sr–O (2.80 to 2.85 Å), 5.4 Co–O (2.05 to 2.06 Å) and 4.1 Nb–O (2.06 Å) bonds per nm², for the two new faces together.", "The slab is bare and stoichiometric. A learned potential (PET-OMat) chose its cut and starting positions, from which r²SCAN+U relaxed it, with its middle held.", "The remaining notes are on the crystal's structure and ground state.", "In our tests on oxides, the gap in r²SCAN with a U missed measured ones by 0.5 eV on average, and was about as often too wide as too narrow.", "r²SCAN+U can choose the wrong magnetic order, or give one to a crystal that really has none.", "With a U, an order of the d orbitals can distort a crystal far more than it really does."], "caution": "Some of these results are doubtful; see the notes after them.", "values": {"surface_energy_J_per_m2": null, "ionisation_energy_eV": null, "electron_affinity_eV": null}, "structure": {"cell": {"a": 9.822, "b": 5.665, "c": 6.966, "beta": 90.09}, "sites": [["Sr", "2a", 0, 0, 0], ["Sr", "4i", 0.3358, 0, 0.3347], ["Co", "2c", 0, 0, 0.5], ["Nb", "4i", 0.3326, 0, 0.8207], ["O", "2b", 0, 0.5, 0], ["O", "4e", 0.25, 0.25, 0], ["O", "4i", 0.1679, 0, 0.6758], ["O", "8j", 0.0854, 0.2553, 0.328]], "relaxed_in": "r²SCAN+U (U = 2.3 eV on Co)", "starting_structure": "a calculated one from the Alexandria database", "slab": {"atoms": 180, "thickness_A": 15.8, "surface_cell": {"a": 9.81, "b": 15.03, "gamma": 90.0}}}, "ground_state": {"method": "r²SCAN+U", "program": "dft", "energy_above_hull_meV_per_atom": 0, "magnetic_order": "antiferromagnetic"}, "notes_on_the_results": {"notes": ["More than 3.5 Å below the face, neighbouring atoms move 0.5 Å against each other as the slab relaxes, so it may no longer be a piece of this crystal. So its figures are unreliable, and none is given as a value.", "In the slab's middle, the orbitals that have a U started from the crystal's own filling. Near its faces they went on from a thinner slab's, which had started from that too. The free atoms were slightly shaken. Some or all of the outer Co ions ended in another filling than the crystal's. The outer ions' other fillings weren't searched, and one may lie lower.", "The remaining notes are on the crystal's structure and ground state.", "The crystal's structure is within 0.1 Å of space group P-3m1.", "The crystal's relaxation began in space group P-3m1 with 15 atoms in the primitive cell, and didn't keep that symmetry."], "on_the_method": {"known_error": "None applies, since it gives no value."}}, "run_times": {"this_property": ["The learned potential PET-OMat, first guess at the structure, which DFT may not use (30 atoms): 11 s on 4 vCPUs (AMD EPYC).", "The learned potential PET-OMat, screening and relaxations of candidate slabs, 6 runs: from 7 s (at most 96 atoms) to 9.8 min (at most 96 atoms, 8 faces) on 16 vCPUs (AMD EPYC), summing to 27 min.", "r²SCAN+U relaxation in a fixed cell, 8 runs (spin-polarised): from 1.8 min (30 atoms, 60 k-points, 7 steps) to 20 min (90 atoms, 4 k-points, cell with vacuum, 9 steps) on 16 vCPUs, summing to 72 min.", "r²SCAN+U single point, 16 runs (spin-polarised): from 13 s (30 atoms, 36 k-points) to 51 min (90 atoms, 80 k-points, cell with vacuum) on 16 vCPUs, summing to 1.8 h.", "r²SCAN+U single point with band energies, 4 runs (spin-polarised): from 7 s (30 atoms, 18 k-points, bands at 1 k-point) to 18 min (150 atoms, 6 k-points, bands at 17 k-points, cell with vacuum) on 16 vCPUs, summing to 48 min.", "HSE06 single point with band energies (30 atoms, 18 k-points, bands at 4 k-points, spin-polarised): 2.7 min on 16 vCPUs (Intel Xeon).", "HSE06 single point, with its SCF unconverged (90 atoms, 4 k-points, spin-polarised, cell with vacuum): 15 min on 32 vCPUs (AMD EPYC).", "HSE06 single point, unfinished, 2 runs (90 atoms, 4 k-points, spin-polarised, cell with vacuum): 13 h each on 32 vCPUs (Intel Xeon).", "r²SCAN+U single point, with its SCF unconverged (90 atoms, 12 k-points, spin-polarised, cell with vacuum): 76 min on 16 vCPUs (Intel Xeon).", "r²SCAN+U single point, unfinished (90 atoms, 12 k-points, spin-polarised, cell with vacuum): 20 h on 32 vCPUs (Intel Xeon).", "Together these used 1538 vCPU-hours.", "These runs were for 5 cuts of its faces together."]}}